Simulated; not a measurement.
{"formula": "Sr2CuP2", "space_group": "C2/m", "property": "optical response and colour of a metal", "method": {"name": "r²SCAN", "program": "dft", "known_error": "In our tests on 21 metals, its reflectance near 633 nm missed the measured one by 4 percentage points in the median, but by 19 to 28 in copper, TiN and AuAl₂, and in an earlier test by 38 in VN."}, "notes": ["The spectrum is that of independent particles, without local fields or spin–orbit coupling. The free electrons' damping isn't calculated, but taken as 0.1 eV. The transitions between bands are smeared by 0.1 eV, and their lifetimes, which would smooth peaks and dips, are left out.", "A reflectance is a flat surface's at normal incidence, and the colour is that of its mirror reflection in daylight. They and ε are means over polarisations. The film is free-standing and has that mean ε, and the sunlight is AM1.5G. The sphere is far smaller than the wavelength, and a value for a range is a mean over photon energy.", "r²SCAN puts the filled d bands of Cu too high, so any transitions from them begin too low, in a true metal by some tenths of an eV."], "caution": "The crystal's structure or ground state is in some doubt; see the notes after the results.", "values": {"unscreened_plasma_energy_of_free_electrons_eV": null, "polarisation_of_plasmon_and_onset": "none, as they are those of the mean ε", "lowest_plasmon_eV": null, "interband_onset_eV": 1.03, "reflectance_percent": {"450 nm": 36, "550 nm": 37, "633 nm": 36, "650 nm": 37}, "permittivity_at_633_nm": {"ε1": 13, "ε2": 8.1}, "interband_ε2": {"0.5 eV": 0.14, "0.75 eV": 0.29, "1 eV": 0.75, "1.25 eV": 2.8, "1.5 eV": 4.2, "2 eV": 8.5, "3 eV": 11, "5 eV": 6.6}, "colour_CIELAB": {"L*": 67, "a*": -1, "b*": 1, "C*": 1}, "sunlight_absorbed_by_an_opaque_piece_percent": 65, "daylight_through_a_10_nm_film_percent": 37, "width_of_hyperbolic_range_eV": 0.0, "absorption_of_a_small_sphere_in_water_um2_per_um3": {"400 to 700 nm": 9.7, "700 to 1350 nm": 1.6}, "mean_interband_ε2_from_800_to_2500_nm": 1.7}, "structure": {"cell": {"a": 11.129, "b": 4.132, "c": 10.567, "beta": 109.03}, "sites": [["Sr", "4i", 0.089, 0, 0.4072], ["Sr", "4i", 0.3005, 0, 0.855], ["Cu", "4i", 0.4273, 0, 0.1739], ["P", "4i", 0.0403, 0, 0.913], ["P", "4i", 0.3478, 0, 0.351]], "relaxed_in": "r²SCAN", "starting_structure": "a calculated one from the Alexandria database"}, "ground_state": {"method": "r²SCAN", "program": "dft", "energy_above_hull_meV_per_atom": 59, "magnetic_order": "none"}, "notes_on_the_results": {"notes": ["In this method it is a semimetal, whose few free carriers depend on how the Fermi level is smeared. Their plasma energy comes out about 0.4 eV (0.5 along b, 0.3 at 33° from a and 0.3 at 52° from c), which is too rough to count as a value, and the plasmon gets none either.", "Up to 8 eV, the mean ε₂ of the transitions between bands has a local peak of 12 at 3.1 eV. It first reaches 1 at 1.03 eV.", "At 633 nm, by axis, ε is 8.0 + 7.0i at 44° from a, 9.4 + 7.6i along b and 21 + 9.9i at 25° from c. Depending on the polarisation, the reflectance runs from 31 to 44%, a contrast of 13 points.", "The absorption of a small sphere of it in water has no strong, clear peak between 0.5 and 5 eV, but rises to 52 μm² per μm³ by 5 eV. The sphere's plasmon needs ε₁ near −3.5 and a small ε₂.", "From 3.93 eV to 4.72 eV, ε₁ is negative for one polarisation and positive for another, and that is the widest of several such stretches. But to count as hyperbolic it has to be larger in size than ε₂ in both, and no such range is 0.05 eV wide. Within that stretch it comes nearest at 4.40 eV, where ε is −2.2 + 7.1i at 31° from c and 3.8 + 7.0i at 50° from a.", "The remaining notes are on the crystal's structure and ground state.", "The ground state's bands, in r²SCAN, touch or overlap only slightly, and that functional can close a real gap."]}, "run_times": {"this_property": ["r²SCAN single point with independent-particle optics (10 atoms, 288 k-points, 144-point k-mesh for the optics, 134 bands, k·p interpolation between the k-points): 41 s on 16 vCPUs (AMD EPYC)."]}}